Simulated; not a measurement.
{"material": "amorphous SiO₂/largely crystalline HfO₂ with an oxide layer of 50% Ho and 50% Lu", "family": "dipole layers between amorphous silica and largely crystalline hafnia", "design": {"dopant": "Lu", "codopant": "Ho", "share": 50}, "added_cations_1e14_per_cm2": {"Ho": 3.63, "Lu": 3.63}, "method": "Learned potentials made this structure. NEP89 quenched the two films, and PET-MAD relaxed them, and then, with every mass set to 25 u, melted the middle of the stack at 5000 K, held it at 3200 K for 4.5 ps, cooled it to 1400 K in 9 ps and then to 100 K, and relaxed it. r²SCAN in our DFT code at 500 eV (PAW, Γ point, dipole correction) then relaxed it for up to 12 steps, towards 0.12 eV/Å. Atoms tagged 0 stayed where the potentials put them, and those tagged 2 moved as one body. The undoped stacks' and crystalline oxides' values were calculated beforehand in our DFT code, with the same PAW files. A threshold shift is the vacuum step of a blank, which is the same stack with a layer of HfO₂, less this stack's. The learned potential is poor for open 4f shells, so it melted Y in place of Ho, and only the DFT relaxation tells the two apart. There Ho is trivalent, with its 4f electrons held in the core, so their levels are left out of the gap.", "check_against_measurements": "This method missed its check: for six elements, differences between mean shifts were 0.32 V off, where 0.25 was allowed and predicting no change gives 0.44. That supports a large change's direction, and not its size. The other quantities are unchecked. No measured shift was compared for Ho. No measured shift was compared for Lu.", "limits": "There is no silicon channel, gate metal or fixed charge, and the layer was put at the interface by hand. The potentials have no explicit long-range electrostatics. PET-MAD's energies favour large dipoles more than r²SCAN's do, so it probably exaggerates differences between layers. The slab's free faces can set its gap. The melt's height is fixed by an assumed volume for each oxide, which the added thickness mostly repeats.", "note": "This is one small glass. Its step scatters from glass to glass by 0.6 to 1.2 V, depending on the layer, so only the mean of many is a prediction. A state's shares are as our DFT code divides it among the atoms, and another division would give other shares.", "caution": "Some of these results are doubtful; see the notes after them.", "zero_of_the_shifts": "The blank only adds HfO₂ to HfO₂, which should shift nothing, yet its vacuum step lies 0.26 ± 0.05 V from that of the stack with no layer, for an unknown cause. So the zero of these shifts is unsure by about that much, and those from the blank were mostly more negative than the measured ones. This layer's mean shift is negative from the blank and positive from the stack with no layer, so the calculation doesn't show which way it moves a threshold.", "threshold_shift_of_all_cells_V": {"mean": -0.219, "standard_error": 0.072, "cells": 128, "mean_from_the_stack_with_no_layer": 0.046}, "r2SCAN": {"vacuum_step_hafnia_less_silica_eV": -1.34, "slab_gap_eV": 4.311, "highest_filled_state_shares": {"O": 0.91, "Si": 0.0, "Hf": 0.02, "Ho": 0.01, "Lu": 0.06}, "lowest_empty_state_shares": {"O": 0.47, "Si": 0.01, "Hf": 0.5, "Ho": 0.01, "Lu": 0.01}, "threshold_shift_V": 0.342, "largest_force_left_eV_per_angstrom": 0.07, "dopants": {"Ho": {"effective_coordination_number": 5.89, "oxygen_bond_angstrom": 2.268, "share_of_its_oxygens_on_Si": 0.47, "share_of_its_oxygens_on_Hf": 0.58}, "Lu": {"effective_coordination_number": 4.63, "oxygen_bond_angstrom": 2.167, "share_of_its_oxygens_on_Si": 0.59, "share_of_its_oxygens_on_Hf": 0.29}}, "Si_O_Si_bridges": 39, "oxygens_on_one_Si": 17, "O_O_bonds": 0}, "structure_from_the_learned_potentials": {"cell_angstrom": [10.5, 10.5, 29.0], "elements": "O O Si Si Si Si O Si O O O Si O O O O O O O O Si Si Si Si O O O O O O O Si O O O O O O Si O Si O O O Si Si Si Si O O Si Si Si O O O Si O O O O O O Si Si Si O O O O O O Hf O O O Hf O Hf O O Hf Hf O Hf O O O O Hf O Hf Hf O O O O O O O O O O O O O O O O Hf O O Hf Hf O Hf O O O O Hf Hf Hf O Hf Hf Hf Hf O O O O O O Hf O O O O Hf Hf O O Hf O Ho Ho O O O Lu Lu Lu O O Ho O O O O O O Ho Lu", "tags": "01000011111001110101001001000010001001101101101111101111101100010011000011211122222122212221112211222121211111121222211212121221121122211211212111111111111111111111", "positions_angstrom": [[1.488, 1.186, 6.826], [3.391, 1.434, 9.59], [5.208, 3.607, 6.17], [2.001, 6.512, 8.391], [0.108, 1.765, 7.52], [2.524, 10.424, 6.6], [8.374, 3.456, 11.702], [5.921, 9.526, 11.125], [0.518, 7.089, 11.502], [6.092, 2.793, 16.597], [6.254, 3.822, 13.53], [10.142, 4.735, 7.82], [2.964, 9.984, 8.118], [9.512, 9.433, 10.43], [4.632, 9.656, 10.182], [5.64, 9.219, 12.653], [0.076, 7.246, 5.026], [4.574, 7.849, 17.653], [6.92, 10.474, 6.038], [2.812, 5.556, 11.748], [5.449, 0.636, 6.372], [6.545, 5.991, 6.311], [2.104, 6.944, 11.344], [3.738, 6.014, 6.035], [5.057, 3.62, 7.786], [4.159, 2.286, 14.391], [7.717, 6.801, 5.555], [5.443, 2.107, 5.693], [2.614, 6.814, 5.202], [1.752, 9.341, 5.668], [2.382, 7.226, 9.766], [5.653, 4.68, 8.849], [9.348, 0.839, 7.011], [1.266, 7.563, 7.394], [8.083, 7.847, 12.678], [9.539, 5.99, 6.999], [3.376, 6.123, 7.62], [2.392, 4.598, 16.409], [8.209, 4.406, 10.389], [9.103, 8.836, 6.141], [2.52, 5.455, 15.047], [0.568, 1.747, 9.083], [10.342, 3.314, 7.04], [8.117, 2.023, 14.025], [4.638, 3.539, 13.565], [9.23, 7.217, 5.955], [1.863, 1.782, 10.148], [5.72, 7.254, 16.662], [4.358, 4.919, 9.81], [9.238, 4.348, 9.142], [7.825, 3.392, 13.265], [4.172, 0.146, 8.997], [3.401, 4.251, 10.946], [6.758, 4.033, 9.812], [6.938, 8.248, 10.406], [5.849, 6.437, 12.008], [7.25, 7.029, 11.584], [7.96, 9.428, 8.235], [1.488, 0.759, 11.313], [7.071, 0.083, 10.622], [6.523, 4.466, 5.744], [3.907, 4.44, 5.607], [3.986, 0.092, 5.852], [8.072, 9.509, 9.846], [1.427, 7.761, 5.778], [8.323, 10.082, 6.809], [4.247, 3.393, 11.996], [2.117, 3.374, 10.483], [5.176, 6.732, 5.844], [1.083, 5.178, 8.431], [6.45, 5.825, 7.962], [5.37, 0.556, 7.992], [7.632, 1.629, 19.903], [3.91, 2.856, 18.056], [7.56, 4.274, 22.152], [0.686, 5.349, 18.548], [8.001, 5.3, 15.804], [9.306, 5.656, 20.328], [7.561, 8.055, 23.53], [0.565, 6.808, 21.949], [4.06, 4.279, 22.161], [5.811, 5.39, 22.435], [4.059, 8.057, 23.536], [2.247, 8.098, 19.346], [5.811, 0.146, 22.443], [0.56, 4.278, 22.161], [9.31, 1.509, 23.923], [5.99, 2.875, 19.63], [2.309, 1.514, 23.931], [4.06, 2.81, 23.554], [5.811, 1.511, 23.921], [0.616, 6.91, 19.836], [7.46, 6.824, 19.824], [8.704, 3.598, 16.733], [2.311, 9.206, 23.967], [2.31, 3.958, 23.974], [7.101, 7.817, 17.481], [8.572, 4.729, 13.958], [9.307, 3.954, 23.972], [0.563, 9.532, 22.151], [4.053, 1.56, 21.968], [5.913, 8.146, 19.911], [2.309, 6.763, 23.914], [5.786, 0.448, 20.3], [7.559, 1.556, 21.966], [2.021, 2.873, 19.692], [0.79, 8.436, 16.934], [5.767, 5.708, 20.38], [9.376, 6.049, 17.007], [5.685, 4.046, 18.028], [2.746, 10.175, 16.11], [4.048, 6.808, 21.95], [9.265, 8.155, 16.962], [0.562, 8.056, 23.536], [5.812, 9.202, 23.962], [2.31, 0.152, 22.448], [7.56, 9.529, 22.144], [4.179, 5.43, 18.422], [2.754, 8.107, 12.292], [4.059, 9.533, 22.151], [2.152, 9.75, 18.018], [0.56, 2.809, 23.555], [4.011, 1.634, 19.788], [9.312, 6.759, 23.903], [0.505, 1.467, 19.852], [9.31, 5.39, 22.435], [2.31, 5.396, 22.44], [4.181, 6.962, 19.762], [9.307, 0.409, 20.413], [5.814, 3.956, 23.973], [8.503, 7.251, 15.161], [2.33, 0.367, 20.283], [5.809, 6.762, 23.901], [0.562, 1.561, 21.968], [7.56, 2.807, 23.551], [2.418, 5.697, 20.294], [0.708, 0.53, 18.142], [9.309, 9.199, 23.961], [6.032, 5.643, 16.44], [9.334, 4.532, 18.447], [9.312, 0.146, 22.444], [0.218, 8.767, 13.679], [7.559, 6.802, 21.947], [2.486, 4.393, 18.427], [8.73, 9.805, 15.967], [7.861, 1.464, 16.17], [7.299, 9.108, 14.433], [1.114, 5.664, 14.289], [9.379, 2.784, 19.448], [3.873, 4.922, 14.139], [1.758, 8.644, 15.073], [4.373, 1.318, 16.178], [0.637, 9.402, 11.734], [5.682, 7.798, 15.123], [7.606, 0.66, 18.241], [5.983, 9.715, 18.314], [6.06, 0.048, 15.983], [7.426, 5.17, 18.586], [4.012, 0.252, 18.299], [9.374, 7.868, 19.078], [3.084, 7.008, 15.155], [8.278, 5.947, 10.952], [9.907, 6.618, 13.344], [4.471, 7.193, 13.38]]}, "structure_after_r2SCAN": {"cell_angstrom": [10.5, 10.5, 29.0], "elements": "O O Si Si Si Si O Si O O O Si O O O O O O O O Si Si Si Si O O O O O O O Si O O O O O O Si O Si O O O Si Si Si Si O O Si Si Si O O O Si O O O O O O Si Si Si O O O O O O Hf O O O Hf O Hf O O Hf Hf O Hf O O O O Hf O Hf Hf O O O O O O O O O O O O O O O O Hf O O Hf Hf O Hf O O O O Hf Hf Hf O Hf Hf Hf Hf O O O O O O Hf O O O O Hf Hf O O Hf O Ho Ho O O O Lu Lu Lu O O Ho O O O O O O Ho Lu", "tags": "01000011111001110101001001000010001001101101101111101111101100010011000011211122222122212221112211222121211111121222211212121221121122211211212111111111111111111111", "positions_angstrom": [[1.488, 1.186, 6.826], [3.411, 1.456, 9.557], [5.208, 3.607, 6.17], [2.001, 6.512, 8.391], [0.108, 1.765, 7.52], [2.524, 10.424, 6.6], [8.495, 3.579, 11.678], [5.99, 9.645, 11.118], [0.625, 7.24, 11.53], [6.515, 3.013, 16.571], [6.435, 3.976, 13.465], [10.142, 4.735, 7.82], [2.964, 9.984, 8.118], [9.548, 9.564, 10.397], [4.672, 9.698, 10.205], [5.807, 9.372, 12.668], [0.076, 7.246, 5.026], [4.962, 8.05, 17.66], [6.92, 10.474, 6.038], [2.781, 5.578, 11.729], [5.449, 0.636, 6.372], [6.545, 5.991, 6.311], [2.21, 7.024, 11.35], [3.738, 6.014, 6.035], [5.057, 3.62, 7.786], [4.374, 2.532, 14.446], [7.717, 6.801, 5.555], [5.443, 2.107, 5.693], [2.614, 6.814, 5.202], [1.752, 9.341, 5.668], [2.42, 7.248, 9.749], [5.653, 4.68, 8.849], [9.348, 0.839, 7.011], [1.266, 7.563, 7.394], [8.265, 7.915, 12.643], [9.539, 5.99, 6.999], [3.376, 6.123, 7.62], [2.732, 4.813, 16.399], [8.222, 4.475, 10.355], [9.103, 8.836, 6.141], [2.787, 5.69, 15.048], [0.592, 1.775, 9.081], [10.342, 3.314, 7.04], [8.337, 2.191, 14.009], [4.82, 3.743, 13.538], [9.23, 7.217, 5.955], [1.901, 1.832, 10.122], [6.088, 7.456, 16.648], [4.372, 4.969, 9.805], [9.237, 4.342, 9.116], [8.004, 3.549, 13.248], [4.172, 0.146, 8.997], [3.432, 4.305, 10.956], [6.764, 4.051, 9.826], [7.01, 8.364, 10.432], [5.984, 6.552, 12.029], [7.381, 7.124, 11.568], [7.96, 9.428, 8.235], [1.555, 0.831, 11.315], [7.104, 0.21, 10.558], [6.523, 4.466, 5.744], [3.907, 4.44, 5.607], [3.986, 0.092, 5.852], [8.104, 9.608, 9.826], [1.427, 7.761, 5.778], [8.323, 10.082, 6.809], [4.334, 3.506, 12.009], [2.171, 3.403, 10.488], [5.176, 6.732, 5.844], [1.083, 5.178, 8.431], [6.45, 5.825, 7.962], [5.37, 0.556, 7.992], [8.073, 1.821, 19.852], [4.323, 3.047, 18.035], [7.993, 4.494, 22.106], [1.096, 5.563, 18.512], [8.334, 5.423, 15.822], [9.723, 5.861, 20.279], [7.994, 8.275, 23.485], [0.998, 7.028, 21.903], [4.494, 4.5, 22.115], [6.244, 5.61, 22.389], [4.492, 8.278, 23.49], [2.641, 8.3, 19.289], [6.244, 0.366, 22.397], [0.994, 4.499, 22.115], [9.743, 1.729, 23.877], [6.428, 3.066, 19.599], [2.743, 1.734, 23.885], [4.493, 3.03, 23.509], [6.244, 1.731, 23.875], [1.025, 7.115, 19.793], [7.878, 7.028, 19.774], [9.138, 3.748, 16.704], [2.744, 9.426, 23.922], [2.744, 4.178, 23.928], [7.474, 8.012, 17.464], [8.78, 4.878, 13.933], [9.74, 4.174, 23.927], [0.996, 9.753, 22.105], [4.486, 1.781, 21.922], [6.334, 8.353, 19.886], [2.742, 6.984, 23.868], [6.205, 0.639, 20.247], [7.992, 1.776, 21.92], [2.426, 3.085, 19.663], [1.139, 8.656, 16.868], [6.196, 5.905, 20.316], [9.771, 6.219, 16.929], [6.086, 4.247, 18.028], [3.132, 10.346, 16.031], [4.482, 7.029, 21.904], [9.618, 8.317, 16.9], [0.996, 8.276, 23.49], [6.246, 9.422, 23.917], [2.744, 0.372, 22.402], [7.994, 9.749, 22.098], [4.582, 5.625, 18.406], [2.924, 8.156, 12.292], [4.492, 9.753, 22.105], [2.563, 9.922, 17.927], [0.993, 3.029, 23.509], [4.43, 1.81, 19.75], [9.745, 6.979, 23.857], [0.938, 1.671, 19.808], [9.744, 5.61, 22.389], [2.743, 5.616, 22.394], [4.598, 7.176, 19.722], [9.741, 0.607, 20.362], [6.247, 4.176, 23.928], [8.761, 7.403, 15.144], [2.763, 0.579, 20.259], [6.242, 6.982, 23.855], [0.995, 1.781, 21.922], [7.994, 3.027, 23.505], [2.828, 5.914, 20.253], [1.184, 0.76, 18.088], [9.742, 9.419, 23.915], [6.383, 5.848, 16.427], [9.765, 4.722, 18.395], [9.745, 0.366, 22.398], [0.346, 8.926, 13.699], [7.992, 7.023, 21.901], [2.888, 4.602, 18.404], [9.06, 9.967, 15.907], [8.242, 1.63, 16.133], [7.62, 9.262, 14.412], [1.358, 5.921, 14.337], [9.803, 2.978, 19.403], [4.095, 5.159, 14.085], [2.029, 8.876, 14.975], [4.766, 1.52, 16.173], [0.666, 9.502, 11.708], [6.002, 8.015, 15.125], [8.006, 0.839, 18.199], [6.387, 9.912, 18.292], [6.449, 0.246, 15.943], [7.854, 5.357, 18.512], [4.425, 0.427, 18.249], [9.764, 8.057, 19.012], [3.362, 7.236, 15.179], [8.31, 6.043, 10.815], [10.113, 6.769, 13.397], [4.716, 7.436, 13.409]]}, "notes_on_the_results": {"known_limit": "Where our DFT code holds a lanthanide's 4f shell in the core, it uses pslibrary's PAW files with an added f projector. That projector was set by agreement with VASP, so a repeat in VASP isn't wholly independent. "}, "run_times": ["melt and quench of 2 cells with the learned potential PET-MAD, 64 runs (164 atoms): 3,390 to 8,119 s each on 4 vCPUs (AMD EPYC).", "r²SCAN relaxation in our DFT code, 128 runs (164 atoms): 139 to 1,400 s each on 16 vCPUs (AMD EPYC, Intel Xeon).", "HSE06 single point in our DFT code, 4 runs (164 atoms): 642 to 1,086 s each on 16 vCPUs (AMD EPYC, Intel Xeon)."]}